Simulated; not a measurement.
{"material": "amorphous SiO₂/largely crystalline HfO₂ with an oxide layer of 75% Gd and 25% Zr", "family": "dipole layers between amorphous silica and largely crystalline hafnia", "design": {"dopant": "Zr", "codopant": "Gd", "share": 75}, "added_cations_1e14_per_cm2": {"Gd": 5.44, "Zr": 1.81}, "method": "Learned potentials made this structure. NEP89 quenched the two films, and PET-MAD relaxed them, and then, with every mass set to 25 u, melted the middle of the stack at 5000 K, held it at 3200 K for 4.5 ps, cooled it to 1400 K in 9 ps and then to 100 K, and relaxed it. r²SCAN in VASP at 420 eV (PAW, Γ point, dipole correction) then relaxed it for up to 12 steps, towards 0.12 eV/Å. Atoms tagged 0 stayed where the potentials put them, and those tagged 2 moved as one body. A threshold shift is the vacuum step of a blank, which is the same stack with a layer of HfO₂, less this stack's. The learned potential is poor for open 4f shells, so it melted Y in place of Gd, and only the DFT relaxation tells the two apart. There Gd is trivalent, with its 4f electrons held in the core, so their levels are left out of the gap. Our DFT code has no PAW file of Eu, Gd or Yb with 4f in the core, so VASP calculated these cells. The undoped ones are our DFT code's.", "check_against_measurements": "This method missed its check: for six elements, differences between mean shifts were 0.32 V off, where 0.25 was allowed and predicting no change gives 0.44. That supports a large change's direction, and not its size. The other quantities are unchecked. Measured with Gd alone, in other stacks: about −0.35 V from a cap of unknown dose, though +0.11 V without the gate's silicon overlayer (Caraveo-Frescas et al., Applied Physics Letters, 2012). No measured shift was compared for Zr.", "limits": "There is no silicon channel, gate metal or fixed charge, and the layer was put at the interface by hand. The potentials have no explicit long-range electrostatics. PET-MAD's energies favour large dipoles more than r²SCAN's do, so it probably exaggerates differences between layers. The slab's free faces can set its gap. The melt's height is fixed by an assumed volume for each oxide, which the added thickness mostly repeats.", "note": "This is one small glass. Its step scatters from glass to glass by 0.6 to 1.2 V, depending on the layer, so only the mean of many is a prediction. A state's shares are of its weight inside VASP's PAW spheres, and another division would give other shares.", "zero_of_the_shifts": "The blank only adds HfO₂ to HfO₂, which should shift nothing, yet its vacuum step lies 0.26 ± 0.05 V from that of the stack with no layer, for an unknown cause. So the zero of these shifts is unsure by about that much, and those from the blank were mostly more negative than the measured ones. This layer's mean shift is negative from the blank and positive from the stack with no layer, so the calculation doesn't show which way it moves a threshold.", "threshold_shift_of_all_cells_V": {"mean": -0.244, "standard_error": 0.07, "cells": 128, "mean_from_the_stack_with_no_layer": 0.021}, "r2SCAN": {"vacuum_step_hafnia_less_silica_eV": -0.196, "slab_gap_eV": 3.44, "highest_filled_state_shares": {"Si": 0.0, "O": 0.92, "Hf": 0.08, "Gd": 0.0, "Zr": 0.0}, "lowest_empty_state_shares": {"Si": 0.0, "O": 0.13, "Hf": 0.87, "Gd": 0.0, "Zr": 0.0}, "threshold_shift_V": -0.965, "largest_force_left_eV_per_angstrom": 0.275, "dopants": {"Gd": {"effective_coordination_number": 5.27, "oxygen_bond_angstrom": 2.277, "share_of_its_oxygens_on_Si": 0.29, "share_of_its_oxygens_on_Hf": 0.62}, "Zr": {"effective_coordination_number": 5.75, "oxygen_bond_angstrom": 2.11, "share_of_its_oxygens_on_Si": 0.0, "share_of_its_oxygens_on_Hf": 0.73}}, "Si_O_Si_bridges": 44, "oxygens_on_one_Si": 8, "O_O_bonds": 0}, "structure_from_the_learned_potentials": {"cell_angstrom": [10.5, 10.5, 30.0], "elements": "Si Si O O Si O Si O Si Si O O O O O O Si O O Si O O Si O O O O O Si O O O O Si O O Si Si O O Si O Si Si O O Si Si O O O O O O Si O O O O O O O Si O O Si O Si Si O O Si O O O O O O Hf O Hf O O O Hf O O O O O O O Hf O O Hf O O O Hf O Hf Hf Hf Hf O Hf O Hf Hf O Hf O O O O O Hf O O Hf Hf O O Hf Hf O O O O O O O O O Hf Hf O O O Hf O Hf Hf O Gd Zr Zr O O Gd O O O Gd Gd O O O Gd O O O O Gd", "tags": "010100001110000111011110010011111110011000011100010101100011100111101110222111122111211111221222111121221221211221212112212121111211122211211112111111111111111111111", "positions_angstrom": [[4.026, 0.804, 6.363], [8.272, 3.906, 12.03], [7.85, 9.579, 5.517], [0.505, 4.132, 9.931], [6.425, 9.243, 6.274], [7.815, 1.216, 8.73], [9.622, 6.257, 6.192], [5.628, 2.714, 9.01], [4.752, 7.825, 10.912], [1.842, 3.289, 10.415], [3.475, 6.838, 11.035], [0.784, 2.546, 5.672], [5.471, 4.987, 5.723], [0.204, 5.222, 5.491], [9.85, 6.064, 7.81], [7.719, 6.6, 10.144], [6.968, 2.17, 9.81], [1.828, 9.907, 9.716], [6.724, 6.075, 7.784], [6.369, 6.349, 9.286], [9.797, 4.109, 12.467], [3.348, 3.915, 10.258], [0.849, 4.41, 12.783], [9.876, 7.841, 5.845], [8.093, 5.905, 5.682], [5.355, 7.582, 9.419], [2.8, 4.302, 5.611], [1.184, 4.244, 7.684], [7.453, 6.821, 11.737], [6.36, 1.393, 11.16], [1.29, 6.473, 9.481], [2.039, 1.907, 9.62], [7.738, 2.728, 13.004], [4.649, 4.003, 9.304], [5.639, 5.072, 9.972], [3.598, 0.368, 7.896], [8.024, 10.09, 8.64], [1.866, 6.816, 10.989], [5.935, 7.353, 11.975], [4.524, 2.376, 6.207], [1.084, 0.961, 5.975], [5.212, 10.276, 5.89], [9.383, 9.387, 6.086], [8.701, 9.487, 11.607], [9.524, 7.461, 15.27], [0.869, 5.208, 17.826], [1.238, 4.073, 6.072], [2.177, 0.593, 8.685], [4.113, 4.438, 7.864], [1.969, 0.314, 12.264], [6.049, 7.687, 5.876], [1.369, 8.226, 11.574], [2.629, 0.649, 5.494], [8.024, 9.502, 10.135], [10.424, 1.629, 16.546], [6.734, 9.429, 7.876], [9.28, 9.691, 7.692], [1.032, 0.646, 7.563], [7.934, 3.336, 10.496], [8.006, 0.012, 12.648], [4.441, 9.359, 11.084], [10.432, 10.447, 5.393], [4.257, 4.004, 6.306], [10.173, 10.074, 11.386], [7.611, 5.352, 12.408], [1.26, 9.792, 11.239], [8.501, 7.98, 12.22], [0.467, 5.274, 8.704], [7.045, 1.31, 12.702], [2.242, 9.812, 16.3], [5.858, 1.051, 13.723], [6.55, 6.152, 6.189], [5.365, 9.728, 23.795], [7.831, 8.309, 22.452], [2.816, 9.852, 23.908], [3.443, 2.082, 14.918], [8.447, 9.747, 16.822], [0.05, 1.064, 21.897], [2.7, 3.879, 15.575], [10.338, 9.88, 23.951], [9.667, 1.305, 23.598], [4.003, 6.382, 19.495], [0.099, 8.182, 21.883], [8.544, 1.526, 19.21], [9.434, 4.643, 23.465], [3.817, 8.365, 17.903], [0.469, 0.724, 17.888], [9.234, 9.654, 19.786], [3.74, 1.117, 17.956], [0.156, 4.711, 21.85], [2.927, 6.51, 23.836], [7.855, 4.457, 22.281], [4.896, 1.319, 19.694], [0.43, 2.968, 23.744], [8.3, 6.335, 23.926], [6.587, 9.914, 22.225], [9.215, 6.391, 20.272], [3.956, 9.92, 19.892], [5.288, 4.854, 21.834], [2.504, 6.497, 18.0], [5.395, 1.253, 21.989], [5.094, 8.17, 19.632], [4.07, 8.192, 23.346], [1.76, 2.964, 22.219], [7.676, 10.167, 18.573], [2.583, 8.219, 21.932], [1.472, 9.915, 22.302], [8.812, 4.474, 18.639], [4.122, 1.005, 23.599], [10.362, 1.055, 19.809], [1.32, 6.396, 20.097], [9.492, 7.984, 23.503], [0.24, 6.395, 23.807], [5.231, 8.262, 21.707], [2.66, 4.757, 21.991], [10.346, 0.478, 15.371], [5.648, 1.696, 24.607], [4.868, 4.513, 19.898], [6.416, 10.03, 20.209], [8.518, 2.915, 24.307], [6.796, 6.284, 22.408], [0.023, 4.786, 19.695], [7.906, 0.825, 22.877], [0.716, 2.893, 20.133], [4.19, 4.892, 23.5], [7.748, 6.31, 18.762], [9.384, 7.368, 17.971], [1.283, 10.029, 20.159], [7.616, 5.898, 16.523], [3.346, 2.969, 23.669], [1.255, 8.267, 18.242], [3.551, 9.633, 14.051], [6.173, 4.931, 18.322], [5.418, 6.721, 23.782], [2.6, 1.101, 22.077], [1.553, 6.419, 22.238], [7.444, 2.976, 18.074], [6.329, 1.101, 18.024], [5.878, 4.248, 24.286], [3.625, 4.745, 17.27], [2.567, 10.023, 18.375], [6.546, 6.599, 20.368], [10.393, 8.003, 19.723], [6.707, 2.762, 23.367], [1.321, 5.755, 12.056], [7.279, 8.098, 15.931], [5.534, 5.078, 16.23], [3.88, 8.459, 15.667], [4.344, 4.535, 14.758], [2.434, 6.957, 16.071], [4.19, 0.359, 12.424], [6.72, 8.168, 18.288], [6.252, 2.933, 19.787], [6.358, 3.156, 16.354], [9.778, 5.596, 16.223], [1.884, 0.648, 14.585], [9.127, 2.534, 16.798], [1.112, 4.527, 14.375], [1.23, 2.478, 16.118], [10.487, 8.95, 16.448], [1.658, 3.166, 12.041], [5.571, 9.601, 15.982], [5.357, 7.01, 15.565], [3.715, 2.929, 20.114], [5.222, 1.244, 16.007]]}, "structure_after_r2SCAN": {"cell_angstrom": [10.5, 10.5, 30.0], "elements": "Si Si O O Si O Si O Si Si O O O O O O Si O O Si O O Si O O O O O Si O O O O Si O O Si Si O O Si O Si Si O O Si Si O O O O O O Si O O O O O O O Si O O Si O Si Si O O Si O O O O O O Hf O Hf O O O Hf O O O O O O O Hf O O Hf O O O Hf O Hf Hf Hf Hf O Hf O Hf Hf O Hf O O O O O Hf O O Hf Hf O O Hf Hf O O O O O O O O O Hf Hf O O O Hf O Hf Hf O Gd Zr Zr O O Gd O O O Gd Gd O O O Gd O O O O Gd", "tags": "010100001110000111011110010011111110011000011100010101100011100111101110222111122111211111221222111121221221211221212112212121111211122211211112111111111111111111111", "positions_angstrom": [[4.026, 0.804, 6.363], [8.187, 3.894, 12.014], [7.85, 9.579, 5.517], [0.466, 4.108, 9.905], [6.425, 9.243, 6.274], [7.815, 1.216, 8.73], [9.622, 6.257, 6.192], [5.628, 2.714, 9.01], [4.72, 7.842, 10.918], [1.807, 3.267, 10.386], [3.472, 6.812, 11.096], [0.784, 2.546, 5.672], [5.471, 4.987, 5.723], [0.204, 5.222, 5.491], [9.85, 6.064, 7.81], [7.705, 6.6, 10.131], [6.948, 2.147, 9.81], [1.874, 9.84, 9.654], [6.724, 6.075, 7.784], [6.348, 6.349, 9.283], [9.722, 4.08, 12.393], [3.309, 3.902, 10.232], [0.775, 4.282, 12.764], [9.876, 7.841, 5.845], [8.093, 5.905, 5.682], [5.324, 7.574, 9.426], [2.8, 4.302, 5.611], [1.184, 4.244, 7.684], [7.441, 6.836, 11.722], [6.359, 1.364, 11.15], [1.306, 6.418, 9.529], [2.024, 1.881, 9.617], [7.612, 2.744, 13.014], [4.634, 3.993, 9.309], [5.613, 5.075, 9.971], [3.598, 0.368, 7.896], [8.024, 10.09, 8.64], [1.868, 6.724, 11.054], [5.931, 7.392, 11.966], [4.524, 2.376, 6.207], [1.084, 0.961, 5.975], [5.212, 10.276, 5.89], [9.383, 9.387, 6.086], [8.693, 9.481, 11.539], [9.288, 6.688, 15.09], [0.654, 4.497, 17.704], [1.238, 4.073, 6.072], [2.177, 0.593, 8.685], [4.113, 4.438, 7.864], [1.85, 0.167, 12.234], [6.049, 7.687, 5.876], [1.314, 8.133, 11.576], [2.629, 0.649, 5.494], [7.916, 9.485, 10.122], [10.188, 1.0, 16.426], [6.734, 9.429, 7.876], [9.28, 9.691, 7.692], [1.032, 0.646, 7.563], [7.889, 3.331, 10.485], [8.167, 0.109, 12.567], [4.374, 9.371, 11.048], [10.432, 10.447, 5.393], [4.257, 4.004, 6.306], [10.155, 9.961, 11.126], [7.553, 5.355, 12.382], [1.238, 9.677, 11.133], [8.49, 7.996, 12.202], [0.467, 5.274, 8.704], [7.034, 1.258, 12.687], [2.014, 9.089, 16.169], [5.9, 0.79, 13.706], [6.55, 6.152, 6.189], [5.052, 9.008, 23.628], [7.517, 7.588, 22.285], [2.502, 9.131, 23.741], [3.223, 1.488, 14.74], [8.224, 9.029, 16.694], [-0.264, 0.341, 21.733], [2.485, 3.281, 15.465], [10.025, 9.159, 23.784], [9.353, 0.585, 23.431], [3.75, 5.673, 19.329], [-0.212, 7.461, 21.717], [8.296, 0.809, 19.039], [9.12, 3.922, 23.298], [3.586, 7.675, 17.77], [0.285, 0.14, 17.762], [8.992, 8.948, 19.578], [3.485, 0.391, 17.812], [-0.159, 4.008, 21.687], [2.613, 5.789, 23.669], [7.541, 3.736, 22.114], [4.643, 0.608, 19.548], [0.117, 2.248, 23.578], [7.986, 5.614, 23.759], [6.273, 9.193, 22.058], [8.943, 5.692, 20.121], [3.687, 9.219, 19.753], [4.979, 4.142, 21.667], [2.26, 5.825, 17.873], [5.081, 0.532, 21.822], [4.846, 7.459, 19.48], [3.756, 7.471, 23.179], [1.446, 2.244, 22.052], [7.414, 9.444, 18.415], [2.269, 7.498, 21.765], [1.158, 9.194, 22.135], [8.573, 3.772, 18.496], [3.808, 0.285, 23.432], [10.096, 0.344, 19.655], [1.035, 5.695, 19.951], [9.178, 7.264, 23.336], [-0.074, 5.674, 23.64], [4.924, 7.552, 21.544], [2.347, 4.036, 21.824], [10.089, -0.18, 15.287], [5.334, 0.975, 24.44], [4.613, 3.794, 19.736], [6.149, 9.295, 20.041], [8.204, 2.194, 24.14], [6.482, 5.563, 22.241], [-0.232, 4.075, 19.55], [7.592, 0.104, 22.71], [0.438, 2.188, 20.007], [3.876, 4.172, 23.333], [7.496, 5.601, 18.628], [9.152, 6.627, 17.817], [1.003, 9.321, 20.008], [7.354, 5.168, 16.394], [3.033, 2.249, 23.502], [1.022, 7.564, 18.117], [3.53, 9.244, 14.0], [5.946, 4.221, 18.204], [5.105, 6.001, 23.616], [2.286, 0.38, 21.91], [1.24, 5.698, 22.071], [7.199, 2.276, 17.966], [6.084, 0.4, 17.904], [5.565, 3.527, 24.12], [3.403, 4.041, 17.141], [2.315, 9.312, 18.256], [6.263, 5.884, 20.213], [10.127, 7.287, 19.568], [6.394, 2.042, 23.2], [1.344, 5.659, 12.142], [7.07, 7.352, 15.766], [5.313, 4.386, 16.12], [3.677, 7.82, 15.536], [4.114, 3.884, 14.618], [2.22, 6.282, 15.963], [4.071, 0.301, 12.522], [6.49, 7.436, 18.158], [5.994, 2.224, 19.664], [6.107, 2.463, 16.271], [9.553, 4.787, 16.09], [1.645, 0.035, 14.511], [8.896, 1.923, 16.664], [0.952, 4.145, 14.359], [0.95, 1.895, 15.909], [10.256, 8.199, 16.276], [1.585, 3.078, 11.984], [5.38, 8.884, 15.939], [5.093, 6.315, 15.433], [3.47, 2.216, 19.922], [4.976, 0.54, 15.903]]}, "run_times": ["melt and quench of 2 cells with the learned potential PET-MAD, 64 runs (165 atoms): 2,067 to 12,737 s each on 4 vCPUs (AMD EPYC, Intel Xeon).", "r²SCAN relaxation in VASP, 128 runs (165 atoms): 1,001 to 4,158 s each on 16 vCPUs (AMD EPYC, Intel Xeon).", "HSE06 single point in VASP, 4 runs (165 atoms): 1,374 to 1,859 s each on 16 vCPUs (AMD EPYC, Intel Xeon)."]}